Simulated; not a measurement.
{"property": "hyperfine couplings of a paramagnetic defect, as ESR and ENDOR would see them", "host": "4H-SiC", "formula": "SiC", "defect": "P on a site of C next to an interstitial H", "symbol": "P_C–H_i", "charge": 1, "spin_S": "1/2", "lies_on": "the hexagonal site of C", "method": "Every coupling is calculated by DFT, and not measured, in the plane-wave PAW program VASP 6.6.1 (a patched build), with the tensors as in Szász, Hornos, Marsman and Gali (Phys. Rev. B 88, 075202). Each is under its method's name: the screened hybrid HSE06; DD-PBE0, an unscreened hybrid with a share of 1/ε∞ = 0.151 of exact exchange (with ε∞ from r²SCAN in our DFT code); the meta-GGA r²SCAN; or the GGA PBEsol. With less exact exchange a trapped carrier tends to spread further. The cell has 160 sites, on r²SCAN's lattice from our DFT code, with the Γ point alone, a cutoff of 400 eV and the PAW files C, H, P_GW and Si_GW. The starting structure and the spin came from an earlier search over sites, shapes and spins, in r²SCAN and HSE06 in our DFT code. HSE06 relaxed it at that spin, aiming at forces under 0.05 eV/Å. Each method was then made self-consistent at that one structure and spin, from HSE06's orbitals. To show the one k-point's error, which is probably smaller in the hybrids, PBEsol was also run on a 2×2×2 Monkhorst–Pack mesh. The contact term includes VASP's perturbative term for the core's polarisation at C, which VASP finds with a GGA's potential in every method. It leaves out the frozen core's polarisation at P and Si. The calculation is scalar-relativistic, with no spin–orbit coupling, and so has no g shift and no orbital term. It has no vibrations either. Nuclear spins, moments and abundances are from EasySpin's table, after Stone (IAEA INDC(NDS)-0658 and 0650).", "lab_check": "For nuclei other than transition-metal guests' own, the method passed its check against 73 measured couplings of 45 centres: HSE06's median error in a coupling's size was 7%, with 65 within 30%. DD-PBE0's was 7%, r²SCAN's 10% and PBEsol's 19%. HSE06's median error in 16 measured quadrupole couplings' sizes was 8%, and 58 of 71 centres had the point group of their source's model. Signs weren't checked, and many of the measured values were read from abstracts or from others' tables. Another 8 measured centres have no finished calculation.", "known_error": "In tests in HSE06 on a few centres, the largest coupling of the atom with the most spin changed by up to 7% in a cell twice as large (5 centres, in SiC, AlN, Si₃N₄ and HfO₂), by up to 3% with a higher cutoff and finer grids (9 centres), and by under 1% when relaxed further (10). In the first two of those tests, weaker couplings changed by up to 11% and 6%. All of those were at the Γ point. For five more centres in smaller cells of InGaZnO₄, In₂O₃ and ZnO, three of them at a mean-value point, the higher cutoff and finer grids changed none by over 4%. In narrower gaps the spin reaches further, and the errors are larger: for Se⁺ in Si, in PBEsol, 512 sites on a mesh changed the nearest Si's coupling by about 20%, and a weaker one by over a factor of two. Each PAW file was tested on a few small radicals or free ions, against all-electron X2C in PySCF in the same functional, with the coupling's operator by our own code. Each isotope below has VASP's error in a for the worst test with s-like spin, and for the worst with pure p or d spin, whose a comes from polarisation alone, where there was such a test. Those errors are percentages of the all-electron HSE06 value, and a positive one lies on the side away from zero. With p or d spin, much of r²SCAN's and PBEsol's difference from HSE06 in a is this error in the core's treatment, so b and the atoms' spins compare the functionals more fairly. The field gradients weren't tested in that way. Quadrupole couplings of B, Zn, Ga, Ge and In may be somewhat off. Searching 61 defects again, with three times the random moves, found a lower state at 7 of their 183 stable charges (4%).", "definitions": "Couplings are for H = S·A·I, with the state's whole spin S, and include the sign of the isotope's magnetic moment. The isotropic part a is the contact term. The axial part b is half of the dipolar principal value of largest size, so an axial tensor has a + 2b along its axis and a − b across it. At g = 2, 28.0 MHz splits a line by 1 mT. Vzz is the electric field gradient's principal value of largest size, and η is |Vxx − Vyy|/|Vzz|. In the methods other than HSE06, b and Vzz are from the principal values whose axes lie nearest to HSE06's. An atom's spin is the net spin, in electrons, of all the space that is nearer to it than to any other atom, so a vacancy's is shared among its neighbours. The parts by angular momentum are those within its PAW sphere, which misses much of a diffuse orbital and can take in some of a neighbour's. Places are in Å from the defect's middle. They and the axes are in the Cartesian frame of the primitive cell below. A small v is a vacancy.", "notes": ["In the search this charge was never the lowest, at any Fermi level in the gap, so it would be seen only out of equilibrium, as after light or irradiation."], "structure_in_HSE06": {"in_words": "One H lies between the sites, with 1 P at 1.72 Å, 3 Si at 1.95 to 2.16 Å and 2 C at 2.21 to 2.22 Å. One P lies on a 4-fold site of C, with 1 H at 1.72 Å and 4 Si at 2.15 to 2.18 Å. Those two atoms are 1.72 Å apart.", "atoms_as_element_x_y_z_spin": ["H 0.63 -0.36 -0.46 0.37", "P -0.63 0.36 0.46 0.10", "Si -0.67 0.39 -1.70 0.05", "Si -0.67 -1.66 1.21 0.02", "Si 1.10 1.41 1.21 0.02", "Si 0.87 -2.28 -1.42 0.01", "Si 2.41 0.38 -1.42 0.01", "Si -2.41 1.39 1.19 0.10", "C 0.90 -2.34 0.49 0.02", "C 2.48 0.39 0.49 0.02", "C -0.68 -1.43 -2.11 0.02", "C 0.90 1.30 -2.11 0.02", "C 2.42 -1.39 -2.04 0.01", "Si 2.43 -1.40 1.11 0.00"]}, "spin_on_all_atoms_by_element": {"HSE06": {"C": 0.24, "H": 0.37, "P": 0.1, "Si": 0.28}, "DD-PBE0": {"C": 0.25, "H": 0.36, "P": 0.11, "Si": 0.29}, "r²SCAN": {"C": 0.25, "H": 0.36, "P": 0.1, "Si": 0.28}, "PBEsol": {"C": 0.27, "H": 0.32, "P": 0.11, "Si": 0.3}, "PBEsol on the mesh": {"C": 0.28, "H": 0.32, "P": 0.11, "Si": 0.29}}, "isotopes": {"¹H": {"I": "1/2", "γ/2π_MHz/T": 42.577, "natural_abundance_percent": 99.9885, "tests_on_radicals": {"with s-like spin": {"all_electron_a_in_HSE06_MHz": 1440, "VASP's_error_percent": {"HSE06": 0, "r²SCAN": 1, "PBEsol": 0}}}}, "³¹P": {"I": "1/2", "γ/2π_MHz/T": 17.251, "natural_abundance_percent": 100.0, "tests_on_radicals": {"with s-like spin": {"all_electron_a_in_HSE06_MHz": 1159, "VASP's_error_percent": {"HSE06": 2, "r²SCAN": -4, "PBEsol": 3}}, "with pure p spin": {"all_electron_a_in_HSE06_MHz": 131, "VASP's_error_percent": {"HSE06": 14, "r²SCAN": -21, "PBEsol": 31}}, "VASP's_error_in_b_in_HSE06_percent": -1}}, "²⁹Si": {"I": "1/2", "γ/2π_MHz/T": -8.465, "natural_abundance_percent": 4.6832, "tests_on_radicals": {"with s-like spin": {"all_electron_a_in_HSE06_MHz": -416, "VASP's_error_percent": {"HSE06": 1, "r²SCAN": -5, "PBEsol": 2}}, "with pure p spin": {"all_electron_a_in_HSE06_MHz": -145, "VASP's_error_percent": {"HSE06": 3, "r²SCAN": -15, "PBEsol": 8}}, "VASP's_error_in_b_in_HSE06_percent": -1}}, "¹³C": {"I": "1/2", "γ/2π_MHz/T": 10.708, "natural_abundance_percent": 1.07, "tests_on_radicals": {"with s-like spin": {"all_electron_a_in_HSE06_MHz": 288, "VASP's_error_percent": {"HSE06": 1, "r²SCAN": 9, "PBEsol": 5}}, "with pure p spin": {"all_electron_a_in_HSE06_MHz": 83.2, "VASP's_error_percent": {"HSE06": 5, "r²SCAN": 40, "PBEsol": 19}}, "VASP's_error_in_b_in_HSE06_percent": 3}}}, "about_the_shells": "No symmetry was imposed on the runs. The approximate point group has those of the crystal's operations that keep the nearby atoms within 0.07 Å (0.2 Å in a flexible network, if its bonds match), and the main spins and their couplings within 15%, in HSE06 or on a mesh if one was run. Spins and tensors are averaged over it, since the supercell and its k-point often have less symmetry than the defect. Where they split like nuclei by more than that, the group found is too low. A shell is the nuclei of one element that lie about as far from the defect's middle and whose principal values match within about 5% of the largest, by symmetry or by chance. Its values are their mean, and its place, neighbours and axis are those of one of them. Only the defect's own atoms, those with the most spin and the most strongly coupled are given, and none that lies nearly as close to the defect's image in the next cell. The values are for one frozen structure, whose spin can be gathered on fewer atoms than ESR finds. A real centre that hops or tunnels between like distortions shows their average, and one on another of the host's sites may differ.", "approximate_point_group": "Cs", "shells": [{"nucleus": "¹H", "count": 1, "role": "the defect's own and the one with the most spin in HSE06", "place_Å": "0.63 -0.36 -0.46", "neighbours": "1 P at 1.72 Å and 1 Si at 1.95 Å", "spin_on_each_atom": {"HSE06": 0.373, "DD-PBE0": 0.357, "r²SCAN": 0.364, "PBEsol": 0.321, "PBEsol on the mesh": 0.32}, "spin_in_its_sphere_in_HSE06": {"s": 0.206, "p": 0.001}, "isotropic_a_MHz": {"HSE06": 797, "DD-PBE0": 760, "r²SCAN": 810, "PBEsol": 650, "PBEsol on the mesh": 655}, "axial_b_MHz": {"HSE06": 2.15, "DD-PBE0": 2.12, "r²SCAN": 2.35, "PBEsol": 2.13, "PBEsol on the mesh": 2.05}, "principal_values_in_HSE06_MHz": [801, 796, 793]}, {"nucleus": "³¹P", "count": 1, "role": "the defect's own", "place_Å": "-0.63 0.36 0.46", "from_the_nearest_atom_with_the_most_spin_Å": 1.72, "neighbours": "1 H at 1.72 Å and 4 Si at 2.15 to 2.18 Å", "spin_on_each_atom": {"HSE06": 0.104, "DD-PBE0": 0.106, "r²SCAN": 0.102, "PBEsol": 0.108, "PBEsol on the mesh": 0.107}, "spin_in_its_sphere_in_HSE06": {"s": 0.006, "p": 0.015, "d": 0.045}, "isotropic_a_MHz": {"HSE06": 128, "DD-PBE0": 132, "r²SCAN": 157, "PBEsol": 146, "PBEsol on the mesh": 125}, "axial_b_MHz": {"HSE06": 19.2, "DD-PBE0": 19.7, "r²SCAN": 18.8, "PBEsol": 20.4, "PBEsol on the mesh": 20.4}, "principal_values_in_HSE06_MHz": [167, 116, 102], "axis_of_b_in_HSE06": "-0.36 0.21 0.91"}, {"nucleus": "²⁹Si", "count": 1, "place_Å": "-2.41 1.39 1.19", "from_the_nearest_atom_with_the_most_spin_Å": 3.88, "neighbours": "3 C at 1.85 to 1.86 Å and 1 P at 2.18 Å", "spin_on_each_atom": {"HSE06": 0.1, "DD-PBE0": 0.098, "r²SCAN": 0.099, "PBEsol": 0.092, "PBEsol on the mesh": 0.089}, "spin_in_its_sphere_in_HSE06": {"s": 0.009, "p": 0.05, "d": 0.006}, "isotropic_a_MHz": {"HSE06": -75.4, "DD-PBE0": -72.8, "r²SCAN": -82.2, "PBEsol": -71.0, "PBEsol on the mesh": -65.2}, "axial_b_MHz": {"HSE06": -17.3, "DD-PBE0": -17.0, "r²SCAN": -16.9, "PBEsol": -15.8, "PBEsol on the mesh": -15.4}, "principal_values_in_HSE06_MHz": [-110, -58.3, -57.8], "axis_of_b_in_HSE06": "0.82 -0.47 -0.33"}, {"nucleus": "²⁹Si", "count": 1, "place_Å": "-0.67 0.39 -1.70", "from_the_nearest_atom_with_the_most_spin_Å": 1.95, "neighbours": "3 C at 1.85 to 1.86 Å, 1 H at 1.95 Å and 1 P at 2.16 Å", "spin_on_each_atom": {"HSE06": 0.048, "DD-PBE0": 0.047, "r²SCAN": 0.045, "PBEsol": 0.044, "PBEsol on the mesh": 0.045}, "spin_in_its_sphere_in_HSE06": {"s": 0.007, "p": 0.008, "d": 0.013}, "isotropic_a_MHz": {"HSE06": -62.7, "DD-PBE0": -62.1, "r²SCAN": -64.6, "PBEsol": -61.8, "PBEsol on the mesh": -56.5}, "axial_b_MHz": {"HSE06": -4.13, "DD-PBE0": -3.9, "r²SCAN": -4.0, "PBEsol": -3.19, "PBEsol on the mesh": -3.31}, "principal_values_in_HSE06_MHz": [-71.0, -59.8, -57.4], "axis_of_b_in_HSE06": "-0.14 0.08 0.99"}, {"nucleus": "¹³C", "count": 1, "place_Å": "-2.24 1.29 -2.11", "from_the_nearest_atom_with_the_most_spin_Å": 3.69, "neighbours": "4 Si at 1.85 to 1.89 Å", "spin_on_each_atom": {"HSE06": 0.033, "DD-PBE0": 0.032, "r²SCAN": 0.034, "PBEsol": 0.032, "PBEsol on the mesh": 0.033}, "spin_in_its_sphere_in_HSE06": {"s": 0.004, "p": 0.017}, "isotropic_a_MHz": {"HSE06": 28.2, "DD-PBE0": 28.2, "r²SCAN": 30.0, "PBEsol": 29.2, "PBEsol on the mesh": 27.5}, "core's_part_of_a_in_HSE06_MHz": -2.9, "axial_b_MHz": {"HSE06": 3.19, "DD-PBE0": 3.17, "r²SCAN": 3.34, "PBEsol": 2.97, "PBEsol on the mesh": 3.19}, "principal_values_in_HSE06_MHz": [34.6, 25.1, 24.9], "axis_of_b_in_HSE06": "0.65 -0.38 0.66"}, {"nucleus": "²⁹Si", "count": 2, "place_Å": "-0.67 -1.66 1.21", "from_the_nearest_atom_with_the_most_spin_Å": 2.48, "neighbours": "3 C at 1.85 Å and 1 P at 2.15 Å", "spin_on_each_atom": {"HSE06": 0.015, "DD-PBE0": 0.015, "r²SCAN": 0.015, "PBEsol": 0.015, "PBEsol on the mesh": 0.016}, "spin_in_its_sphere_in_HSE06": {"s": 0.003, "p": 0.007}, "isotropic_a_MHz": {"HSE06": -26.2, "DD-PBE0": -25.4, "r²SCAN": -26.6, "PBEsol": -23.8, "PBEsol on the mesh": -27.3}, "axial_b_MHz": {"HSE06": -3.08, "DD-PBE0": -2.99, "r²SCAN": -3.02, "PBEsol": -2.72, "PBEsol on the mesh": -2.89}, "principal_values_in_HSE06_MHz": [-32.3, -23.2, -23.0], "axis_of_b_in_HSE06": "0.37 0.77 -0.52"}, {"nucleus": "¹³C", "count": 1, "place_Å": "-2.22 1.28 3.04", "from_the_nearest_atom_with_the_most_spin_Å": 4.8, "neighbours": "4 Si at 1.86 to 1.90 Å", "spin_on_each_atom": {"HSE06": 0.026, "DD-PBE0": 0.027, "r²SCAN": 0.028, "PBEsol": 0.029, "PBEsol on the mesh": 0.03}, "spin_in_its_sphere_in_HSE06": {"s": 0.002, "p": 0.013}, "isotropic_a_MHz": {"HSE06": 13.6, "DD-PBE0": 13.1, "r²SCAN": 15.7, "PBEsol": 12.1, "PBEsol on the mesh": 11.3}, "core's_part_of_a_in_HSE06_MHz": -2.48, "axial_b_MHz": {"HSE06": 2.67, "DD-PBE0": 2.75, "r²SCAN": 2.89, "PBEsol": 2.82, "PBEsol on the mesh": 3.01}, "principal_values_in_HSE06_MHz": [19.0, 11.0, 10.9], "axis_of_b_in_HSE06": "-0.49 0.28 0.83"}, {"nucleus": "²⁹Si", "count": 2, "place_Å": "4.01 1.28 1.11", "from_the_nearest_atom_with_the_most_spin_Å": 4.08, "neighbours": "4 C at 1.87 to 1.89 Å", "spin_on_each_atom": {"HSE06": 0.009, "DD-PBE0": 0.009, "r²SCAN": 0.009, "PBEsol": 0.009, "PBEsol on the mesh": 0.009}, "spin_in_its_sphere_in_HSE06": {"s": 0.002, "p": 0.005}, "isotropic_a_MHz": {"HSE06": -15.5, "DD-PBE0": -15.7, "r²SCAN": -17.5, "PBEsol": -16.8, "PBEsol on the mesh": -13.6}, "axial_b_MHz": {"HSE06": -1.66, "DD-PBE0": -1.63, "r²SCAN": -1.72, "PBEsol": -1.55, "PBEsol on the mesh": -1.59}, "principal_values_in_HSE06_MHz": [-18.8, -14.0, -13.7], "axis_of_b_in_HSE06": "0.80 0.50 0.35"}], "agreement_between_methods": {"about": "Each is against HSE06. The overlap is 1 − Σ|s − s′|/Σ(|s| + |s′|) over all atoms, and is 1 where their spins are the same. The counts and the mean are over the shells above that have a principal value of 5 MHz or more in HSE06, and the mean is of the changes' sizes, in the principal value whose axis lies nearest to that of HSE06's largest.", "DD-PBE0": {"overlap_of_the_atoms'_spins": 0.98, "shells_with_the_same_sign_of_a": "8 of 8", "same_strongest_shell": true, "mean_change_in_the_largest_principal_value_percent": 2}, "r²SCAN": {"overlap_of_the_atoms'_spins": 0.98, "shells_with_the_same_sign_of_a": "8 of 8", "same_strongest_shell": true, "mean_change_in_the_largest_principal_value_percent": 7}, "PBEsol": {"overlap_of_the_atoms'_spins": 0.93, "shells_with_the_same_sign_of_a": "8 of 8", "same_strongest_shell": true, "mean_change_in_the_largest_principal_value_percent": 8}}, "host_crystal": {"space_group": "P6_3mc", "primitive_cell_Å": ["3.0779 0.0000 0.0000", "-1.5390 2.6655 0.0000", "0.0000 0.0000 10.0772"], "supercell_matrix": [[0, 4, 0], [2, -1, -1], [-5, -2, 0]], "nearest_image_Å": 12.3}, "run_times": ["a rough start in PBEsol or PBEsol+U, an HSE06 relaxation, and the couplings in HSE06 and then in the three other methods, and in PBEsol on a mesh, in VASP (161 atoms): 3,581 s on 16 vCPUs (AMD EPYC)."]}